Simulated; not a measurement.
{"step": "Al(CH3CH(CH2)CH3)(CH3CH(CH3)O)* → Al(CH3CH(CH2)CH3)* + CH3CH(CH3)O*", "abbreviations": {"CH3CH(CH2)CH3": "isobutyl, C4H9"}, "face": "Al₃Ti(110)", "about": "Part of a network of reactions for the thermal atomic layer deposition of Al3Ti on itself. The slab was cut from the crystal at rev-vdW-DF2's lattice (a = 3.833, c = 8.610 Å), and is 8.1 Å thick, with its lowest 57% of atoms held and Al outermost. In rev-vdW-DF2 it had the lowest surface energy of 23 endings of 9 low-index faces that aren't polar, each in its smallest cell, at chemical potentials midway between those of the film's equilibria with its two neighbouring solids. In rev-vdW-DF2's tests of this slab with Cl, CO and an adatom, a finer k-mesh than the energies' moved an energy of adsorption by up to 0.03 eV (1.9%), a wider cell (where the site was the same) by 0.007 eV (0.5%), and more held layers by 0.07 eV (4.5%), where the percentages are of those energies' mean size.", "method": "Plane-wave PAW DFT in our DFT code. rev-vdW-DF2 made the structures and vibrations, from starts that learned potentials proposed, and r²SCAN+rVV10, optB88-vdW and RPBE are single points on those structures. optB88-vdW is close kin to rev-vdW-DF2, so their agreement shows little, and RPBE has no dispersion, so it binds large fragments too weakly. A star marks what is adsorbed. Each fragment is alone in its cell on a clean face, where a film that grows is crowded and rough. Energies are electronic, with no zero-point energy unless they say so. The slab is Al66Ti18, with its lowest 48 atoms held, in a cell of 1.40 nm² by 27.5 Å, with a dipole correction. Its k-mesh is 2×2 shifted for structures and 3×3 shifted for energies, which are extrapolated from a Gaussian smearing of 0.2 eV. Each energy had a search for lower electronic states. rev-vdW-DF2's also tested for a magnet, and the other methods have spin only where it found one. Wavenumbers are with the slab held still, so by the reduced mass the stretch of a bond to one of its atoms is too low, by up to about half where that atom is much the lighter. Reactants and products are each at their lowest found, and apart, from runs that aren't among those timed here. Atoms count as bonded within 1.22 times the sum of their covalent radii plus 0.1 Å, and hollows of different stacking aren't told apart.", "search": "The learned potential PET-MAD began 18 scans and 40 guesses with the bonds half made, and refined the lowest, which it also tried at 24 other places. Another learned potential climbed from 32 copies of the lowest tops. DFT tried 4 of the lowest paths, and a lower one may exist. Moves between sites and conformers are taken to be faster than the step. One calculator jumped between all these structures, which is the likely cause of any warning on its trajectory's energy.", "known_errors": ["Against 15 barriers of small molecules on Ru, Rh, Ir and NiAl, derived from measurements (three are those of functionals that match molecular beams, one of them RPBE), the mean absolute error was 0.41 eV (46% of the mean size) in rev-vdW-DF2, 0.50 (55%) in r²SCAN+rVV10, 0.35 (39%) in optB88-vdW and 0.16 (18%) in RPBE. On average rev-vdW-DF2 put the 7 from the gas 0.56 eV (77%) too low, the 5 splittings on the surface 0.29 eV (31%) too low and the 3 recombinations 0.28 eV (22%) too high. In rev-vdW-DF2, 29 differences between them of over 0.2 eV (0.87 on average) were 58% off, and 86% had the right sign. So rev-vdW-DF2 missed our pass mark (0.2 eV and 25%, with differences under 50% off and 85% right in sign). RPBE met it. Trends between faces are barely tested. No measured case had a halogen, a precursor or a large ligand, or was on Mo or a silicide.", "In all 26 whole reactions that were checked against tabulated enthalpies (of metal halides, carbonyls and RuO₄), all four methods put the way from the gaseous precursor to the film too far uphill, by a mean 1.6 to 1.9 eV a molecule (47% to 57% of the mean size). Their spread doesn't show this error, and how it's shared among the steps is unknown.", "A random 162 steps were searched again on PET-MAD alone, about three times as hard and from another seed. In rev-vdW-DF2 its top was over 0.1 eV lower (about 14% of a typical barrier) in 24, and that much higher in 11. Only 10 of the lower ones were converged saddles that lead to the products, and those were at most 0.5 eV lower.", "As a test of the program alone, VASP made r²SCAN+rVV10 single points on the same structures for 1099 steps of smaller fragments without spin. Its barriers differed from our DFT code's by a mean 0.004 eV (0.6% of their mean size), and by at most 0.03."], "outcome": "The top is a saddle that was converged on DFT's forces, with a negative curvature along its mode. DFT relaxations from its two sides gave the structures before and after it. Those could stop at 0.05 eV/Å, so either may be a shelf and no true minimum.", "top_above_the_reactants_eV": {"r²SCAN+rVV10": 0.8, "optB88-vdW": 0.75, "RPBE": 0.77}, "reaction_energy_eV": {"rev-vdW-DF2": 0.39, "r²SCAN+rVV10": 0.39, "optB88-vdW": 0.43, "RPBE": 0.24, "range": "0.19 eV, 52% of their mean size (0.04 eV without RPBE)", "signs": "agree"}, "rates": {"about": "By transition-state theory, at kT/h over the highest in free energy of the top and the two sides, with no tunnelling, diffusion or count of equivalent paths. Where two fragments meet, a constant is per site, and is to be multiplied by both coverages. The adsorbate's atoms vibrate harmonically on a rigid slab, with imaginary modes and those under 50 cm⁻¹ raised to that, which understates the entropy of what is loosely bound.", "°C": [200, 300, 400], "forward": {"rev-vdW-DF2_zero_point_change_to_the_top_eV": -0.02, "rev-vdW-DF2_prefactor_over_the_top_at_300_°C_per_s": "2.1e+12", "log10_rate_constant_per_s": {"rev-vdW-DF2": [4.6, 5.9, 6.9], "r²SCAN+rVV10": [4.0, 5.4, 6.5], "optB88-vdW": [4.5, 5.8, 6.8], "RPBE": [4.3, 5.7, 6.7], "range": [0.6, 0.5, 0.4], "range_without_RPBE": [0.6, 0.5, 0.4]}}, "backward": {"rev-vdW-DF2_zero_point_change_to_the_top_eV": 0.0, "rev-vdW-DF2_prefactor_over_the_top_at_300_°C_per_s": "1.0e+12", "log10_rate_constant_per_s": {"rev-vdW-DF2": [8.2, 8.9, 9.4], "r²SCAN+rVV10": [7.6, 8.4, 8.9], "optB88-vdW": [8.6, 9.2, 9.6], "RPBE": [6.4, 7.4, 8.0], "range": [2.2, 1.8, 1.6], "range_without_RPBE": [1.0, 0.8, 0.7]}}}, "in_rev-vdW-DF2": {"apart": {"Al(CH3CH(CH2)CH3)(CH3CH(CH3)O)*": "Al to 4 Al and 1 Ti; O to 1 Al", "Al(CH3CH(CH2)CH3)*": "Al to 4 Al and 1 Ti", "CH3CH(CH3)O*": "O to 2 Al"}, "along_the_path": {"before": {"eV_against_the_top_on_the_structures_mesh": -0.65, "parting_Al1–O25_Å": 1.89, "bonded": "Al to 4 Al and 1 Ti; O to 1 Al"}, "top": {"eV_against_the_top_on_the_structures_mesh": 0.0, "parting_Al1–O25_Å": 3.12, "bonded": "Al to 3 Al and 1 Ti; O to 2 Al"}, "after": {"eV_against_the_top_on_the_structures_mesh": -0.39, "parting_Al1–O25_Å": 5.72, "bonded": "Al to 4 Al and 1 Ti; O to 2 Al"}}, "at_the_top": {"bonds_to_the_slab_Å": {"Al1–Al(s)": [2.59, 2.66, 2.71], "Al1–Ti(s)": [2.8], "O25–Al(s)": [1.89, 1.95]}, "own_bonds_Å": {"Al1–C2": 2.01, "C2–C5": 1.54, "C5–C7": 1.53, "C5–C11": 1.53, "C15–C19": 1.52, "C19–C21": 1.52, "C19–O25": 1.47}, "bader_charge_e": "not given, as its basins were doubtful", "work_function_eV": {"clean": 4.3, "with_it": 3.73}, "d_band_centre_of_the_bonded_atoms_when_clean_eV": 1.23, "largest_move_of_a_slab_atom_Å": 0.29, "wavenumbers_cm-1": "12 32 52 54 65 85 89 111 120 135 191 213 239 240 247 254 268 285 346 367 386 460 471 502 564 635 782 794 892 898 903 918 938 939 989 999 1085 1131 1142 1152 1158 1176 1284 1314 1315 1325 1345 1351 1361 1364 1389 1421 1423 1426 1433 1438 1440 1446 1451 2866 2899 2905 2914 2922 2928 2934 2952 2969 2975 2991 2998 2999 3000 3003 3009", "structure_Å": "Al1 0.00 0.00 1.14; C2 -0.58 -0.04 3.06; H3 -0.52 0.99 3.44; H4 -1.65 -0.30 3.05; C5 0.19 -0.99 4.01; H6 -0.23 -0.84 5.03; C7 1.68 -0.65 4.07; H8 1.85 0.37 4.43; H9 2.22 -1.34 4.75; H10 2.15 -0.74 3.07; C11 -0.02 -2.46 3.65; H12 -1.08 -2.72 3.55; H13 0.47 -2.71 2.68; H14 0.43 -3.12 4.41; C15 0.99 4.39 3.02; H16 1.49 5.20 2.47; H17 0.97 4.66 4.09; H18 -0.05 4.31 2.66; C19 1.74 3.07 2.84; H20 1.23 2.29 3.43; C21 3.19 3.15 3.27; H22 3.73 3.92 2.69; H23 3.25 3.42 4.34; H24 3.70 2.19 3.13; O25 1.66 2.63 1.45; Ti(s) 1.48 0.05 -1.24; Al(s) -1.25 0.04 -1.27; Al(s) 0.16 -2.28 -0.08; Al(s) 0.21 2.46 0.16; Al(s) 2.95 2.28 0.11"}}, "doubts": ["Some of these results are doubtful; see the notes after them."], "notes_on_the_results": {"doubts": ["On a rigid slab the saddle has no imaginary mode, so its lowest one is left out of the rates."]}, "run_times": ["a search for a fragment's poses with the learned potential PET-MAD (109 atoms): 1,258 s on 16 vCPUs (Intel Xeon).", "a search for a step's saddles with the learned potential PET-MAD (109 atoms): 878 s on 16 vCPUs (AMD EPYC).", "rev-vdW-DF2 search for a saddle and its ends in our DFT code, with the learned potential PET-MAD choosing the steps, 2 runs (109 atoms): 653 to 1,398 s each on 16 vCPUs (AMD EPYC, Intel Xeon).", "rev-vdW-DF2 relaxation of a slab in our DFT code (84 atoms): 22 s on 16 vCPUs (AMD EPYC).", "rev-vdW-DF2 single point on a slab in our DFT code, with a search for lower electronic states, 3 runs (84 to 109 atoms): 15 to 592 s each on 16 vCPUs (AMD EPYC, Intel Xeon).", "r²SCAN+rVV10 single point on a slab in our DFT code, with a search for lower electronic states, 2 runs (84 to 109 atoms): 85 to 192 s each on 16 vCPUs (AMD EPYC, Intel Xeon).", "optB88-vdW single point on a slab in our DFT code, with a search for lower electronic states, 2 runs (84 to 109 atoms): 29 to 55 s each on 16 vCPUs (AMD EPYC).", "RPBE single point on a slab in our DFT code, with a search for lower electronic states, 2 runs (84 to 109 atoms): 21 to 31 s each on 16 vCPUs (AMD EPYC).", "searches for saddles and their ends with a learned potential, and not DFT (109 atoms): 9 s on one shared H100.", "rev-vdW-DF2 force constants of an adsorbate by finite differences in our DFT code, 5 runs (109 atoms): 543 to 1,174 s each on 16 vCPUs (Intel Xeon)."]}